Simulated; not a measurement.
{"formula": "(CH6N3)(BF4)", "space_group": "R3m", "property": "band gap", "method": {"name": "HSE06, without phonons or spin–orbit coupling, but for the values that name the coupling", "program": "dft", "known_error": "In our tests on crystals of molecules or rare-gas atoms, HSE06's gap was 2 to 4.6 eV narrower than our G₀W₀'s and 3.8 narrower than one measured band gap, though 0.3 above one edge of absorption."}, "notes": ["Coordinates of k are in the reciprocal axes of the conventional cell."], "values": {"band_gap_eV": 7.35, "gap_type": "indirect", "valence_top_at": "zone-boundary point k = (0.5, 0.5, 0)", "conduction_bottom_at": "zone-boundary point k = (0, 1, 0.5)", "least_direct_gap_eV": 7.4, "least_direct_gap_at": "zone-boundary point k = (0, 1, 0.5)", "band_gap_with_spin_orbit_eV": 7.35}, "measured": ["Measured: optical gap 6.42 eV (UV transmission cut-off edge)."], "structure": {"cell": {"a": 7.356, "c": 8.255}, "sites": [["C", "3a", 0, 0, 0], ["H", "18c", 0.0275, 0.2903, 1.0033], ["B", "3a", 0, 0, 0.5863], ["N", "9b", 0.1044, 0.8956, 0.9992], ["F", "3a", 0, 0, 0.4185], ["F", "9b", 0.2297, 0.7703, 0.3123]], "relaxed_in": "r²SCAN+rVV10", "starting_structure": "a measured one from the Crystallography Open Database"}, "ground_state": {"method": "r²SCAN+rVV10", "program": "dft", "energy_above_hull_meV_per_atom": 8, "band_gap_eV": 6.23, "magnetic_order": "none"}, "notes_on_the_results": {"notes": ["Spin–orbit coupling doesn't change the gap in r²SCAN on this structure, and so is taken not to change HSE06's.", "The remaining notes are on the crystal's structure and ground state.", "Its volume ends 12% smaller and its cell's c ends 9% shorter than in the measured structure from which it began. The calculation leaves out thermal and zero-point expansion."]}, "run_times": {"this_property": ["HSE06 single point with band energies (15 atoms, 54 k-points, bands at 2 k-points): 18 s on 16 vCPUs (AMD EPYC).", "r²SCAN single point, 2 runs (15 atoms): 8 s (108 k-points) and 13 s (275 k-points) on 4 vCPUs (AMD EPYC).", "r²SCAN single point with band energies, 2 runs (15 atoms, 108 k-points): 9 s (bands at 26 k-points) and 10 s (bands at 71 k-points) on 4 vCPUs (AMD EPYC).", "r²SCAN+SOC single point with band energies (15 atoms, 108 k-points, with a search for the band edges over many further k-points): 12 s on 16 vCPUs (AMD EPYC).", "Together these used 11 vCPU-minutes.", "Of these, the runs added for a study of the band edges with spin–orbit coupling (methods run: r²SCAN, r²SCAN+SOC) used 5.9 vCPU-minutes.", "A calculation may also rest on runs that weren't added for it."]}}